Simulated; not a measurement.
{"formula": "CaRh2Sn", "space_group": "P4/mmm", "property": "Bader charges", "method": {"name": "r²SCAN, with Bader's analysis of the density", "program": "our DFT code", "known_error": "In our tests on over 100 crystals, our DFT code's and VASP's mean charges of an element differed by 0.01 e in the median, and by about 0.3 e at most, in perchlorates, where our DFT code's match a calculation with all the electrons."}, "notes": ["A Bader charge is not an oxidation state: in a salt it's usually smaller, and in an alloy it also counts how the atoms share the space.", "Our own script averages the atoms' charges, and gives any maximum of the density on a bond between two like atoms of a non-metal or metalloid to those atoms.", "Electrons between the atoms, as in an electride, count as an atom's unless the density has a maximum there.", "The values leave out spin–orbit coupling."], "caution": "The crystal's structure or ground state is in some doubt; see the notes after the results.", "structure": {"cell": {"a": 4.496, "c": 3.452}, "sites": [["Ca", "1a", 0, 0, 0], ["Rh", "2e", 0, 0.5, 0.5], ["Sn", "1c", 0.5, 0.5, 0]], "relaxed_in": "r²SCAN", "starting_structure": "a calculated one from the Open Quantum Materials Database"}, "values": {"mean_charges_e": {"Ca": 1.26, "Rh": -0.79, "Sn": 0.32}, "mean_basin_volumes_Å3": {"Ca": 11.1, "Rh": 20.1, "Sn": 18.6}}, "ground_state": {"method": "r²SCAN", "program": "our DFT code", "energy_above_hull_meV_per_atom": 49, "magnetic_order": "none"}, "notes_on_the_results": {"notes": ["The remaining notes are on the crystal's structure and ground state.", "Another structure of this formula, one built by analogy with a form of CaRh₂Si, in space group P6_3/mmc, lies 41 meV per atom below the crystal."]}, "run_times": {"this_property": ["Our DFT code, r²SCAN single point with Bader charges (4 atoms, 3,146 k-points): 17 s on 4 vCPUs (Intel Xeon)."]}}